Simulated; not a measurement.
{"formula": "Ag2BAsS4", "space_group": "Pmn2_1", "property": "refractive index and optical absorption", "method": {"name": "r²SCAN by independent particles, moved to HSE06's gap, without excitons, local fields, phonons or spin–orbit coupling", "program": "dft", "known_error": "In our tests on 54 crystals with direct gaps over 1.2 eV, it missed the refractive index measured below the gap by 3% on average, while Abbe numbers were about a quarter too high, and absorption near the edge was often only half the measured."}, "notes": ["The onsets share the error of HSE06's gap. In our tests on 80 compounds of Cu or Ag, HSE06 missed the measured gap by 0.35 eV on average, and was usually too narrow.", "Coordinates of k are in the reciprocal axes of the conventional cell.", "The remaining notes are on the crystal's structure and ground state.", "r²SCAN puts Cu's and Ag's filled d levels too high, so such a compound's gap is typically 0.6 to 1.1 eV too narrow, and can close."], "caution": "Some of these results are doubtful; see the notes after them.", "structure": {"cell": {"a": 8.198, "b": 6.496, "c": 5.89}, "sites": [["Ag", "4b", 0.2508, 0.1722, 0], ["B", "2a", 0, 0.6462, 0.0106], ["As", "2a", 0, 0.3116, 0.5242], ["S", "2a", 0, 0.3684, 0.1333], ["S", "2a", 0, 0.6351, 0.6691], ["S", "4b", 0.194, 0.7908, 0.0847]], "relaxed_in": "r²SCAN", "starting_structure": "a calculated one from the Alexandria database"}, "values": {"refractive_index_at_long_wavelengths": 2.96, "electronic_permittivity": 8.75, "refractive_index_at_589_nm": 3.63, "refractive_index_at_589_nm_by_polarisation": {"along a": 4.55, "along b": 2.85, "along c": 3.27}, "birefringence_at_long_wavelengths": 0.757, "birefringence_at_589_nm": 1.703, "abbe_number": null, "onset_of_direct_absorption_at_1_per_μm_eV": 2.05, "onset_above_band_gap_eV": 0.1, "onset_of_direct_absorption_at_10_per_μm_eV": 2.44, "direct_absorption_at_589_nm_per_μm": 2.5, "efficiency_of_an_ideal_solar_cell_0.5_μm_thick_by_direct_absorption_percent": 19.9}, "ground_state": {"method": "r²SCAN", "program": "dft", "energy_above_hull_meV_per_atom": 91, "magnetic_order": "none"}, "notes_on_the_results": {"notes": ["Every transition is moved up by 0.64 eV, which makes the least direct gap 2.05 eV, as in HSE06. The band gap in HSE06 is 1.95 eV, and without phonons nothing is absorbed between the two.", "The transition across r²SCAN's least direct gap, at a point near k = (0, 0.07, 0.42), is weak: its Kane energy 2|p|²/m is 0.43 eV, as a mean over polarisations (1.3 along a, 0.00 along b and 0.00 along c). The first transition at that point whose mean Kane energy is 1 eV or more lies 2.58 eV higher.", "Some polarisation reaches 1 per μm at 2.05 eV, and at 2.44 eV all of them do, a spread of 0.39 eV. By axis, it is first reached at 2.05 eV along a, 2.44 eV along b and 2.29 eV along c.", "Up to 9 eV, the mean ε₂, smoothed by 0.1 eV, has peaks of 12 at 2.7 eV, 8.4 at 3.8 eV and 7.5 at 7.2 eV.", "Light of 589 nm lies above the direct gap, so the index there is the real part of a complex one, which we haven't tested and which can change fast with the wavelength. The mean index rises by 1.0123 from 656 to 486 nm, for an Abbe number of 2.6, which doesn't count, since the crystal absorbs at or near those wavelengths.", "Sunlight (AM1.5G) offers 15.7 mA/cm² above the band gap of 1.95 eV, of which a film 500 nm thick on a mirror, with no reflection at its front, absorbs 13.2 by direct transitions. With only the radiative loss of a perfect absorber with that gap, a film's efficiency would be 19.9%."]}, "run_times": {"this_property": ["HSE06 single point with band energies (16 atoms, 54 k-points, bands at 11 k-points): 50 s on 16 vCPUs (AMD EPYC).", "r²SCAN single point with independent-particle optics (16 atoms, 72 k-points, 36-point k-mesh for the optics, 141 bands, k·p interpolation between the k-points): 61 s on 4 vCPUs (AMD EPYC).", "r²SCAN single point with independent-particle optics (16 atoms, 72 k-points, 1 k-point for the optics, 23 empty bands): 34 s on 4 vCPUs (AMD EPYC).", "Together these used 20 vCPU-minutes."]}}